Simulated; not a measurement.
{"formula": "Na3Cr2USe6", "space_group": "C2/m", "property": "band gap", "method": {"name": "HSE06, without phonons or spin–orbit coupling", "program": "dft", "known_error": "We have no test on such magnets, and in our tests on four magnetic dioxides of actinides HSE06 missed the measured gap by 0.3 eV on average."}, "notes": ["The least direct gap is taken within one spin.", "HSE06's band edges were sought on its k-mesh, at points where the ground state's bands lie at or near their edges, and where its own levels pointed to a narrower gap. So a place that symmetry doesn't fix is usually taken from those bands, and is only rough.", "HSE06 can open a false gap in a magnetic chalcogenide, pnictide or intermetallic compound of V, Cr, Fe, Co or Ni that is really a metal, or make a real gap far too wide: in one of our tests three times the measured one.", "HSE06 with spin–orbit coupling isn't set up here for magnets.", "Spin–orbit coupling, which is left out, splits a partly filled f shell, and may change this gap markedly.", "Coordinates of k are in the reciprocal axes of the conventional cell.", "The remaining notes are on the crystal's structure and ground state.", "A partly filled 5f shell has several states in r²SCAN, and a calculation can end in one that is up to 0.1 eV per atom above the lowest, with another gap and another ranking of the magnetic orders.", "The ground state's moments on uranium are the spins alone, without the orbital moments that spin–orbit coupling brings. The real moments on uranium, and their order, may be quite different, or they may vanish.", "r²SCAN puts the filled 5f levels of uranium too high and the empty ones too low, which can close a gap, and then makes its magnetic order unreliable.", "r²SCAN can give a metal moments that are too large, or that the real one lacks, and can choose the wrong order.", "r²SCAN puts the magnetic metals Cr, Fe and Co too low in energy beside many of their compounds, so this crystal's energy above the hull may be too high."], "caution": "The crystal's structure or ground state is in some doubt; see the notes after the results.", "structure": {"cell": {"a": 6.749, "b": 11.69, "c": 7.293, "beta": 108.13}, "sites": [["Na", "2a", 0, 0, 0], ["Na", "4g", 0, 0.3391, 0], ["Cr", "4h", 0, 0.1673, 0.5], ["U", "2d", 0, 0.5, 0.5], ["Se", "4i", 0.2132, 0, 0.7162], ["Se", "8j", 0.2522, 0.3204, 0.7162]], "relaxed_in": "r²SCAN", "starting_structure": "a calculated one from the Alexandria database"}, "values": {"band_gap_eV": 0.08, "gap_type": "indirect", "valence_top_at": "Γ", "conduction_bottom_at": "zone-boundary point k = (0.5, 0.5, 0)", "least_direct_gap_eV": 0.51, "least_direct_gap_at": "near k = (0, 0.32, 0)", "band_gap_with_spin_orbit_eV": null}, "ground_state": {"method": "r²SCAN", "program": "dft", "energy_above_hull_meV_per_atom": 17, "band_gap_eV": 0.0, "band_gap_with_spin_orbit_eV": 0.0, "magnetic_order": "ferromagnetic", "kind_of_order_is_decided_in_this_method": false}, "notes_on_the_results": {"notes": ["Both edges belong to the majority spin.", "The remaining notes are on the crystal's structure and ground state.", "The magnetic order is undecided, since the lowest states are too close to rank with confidence.", "The ground state's bands, in r²SCAN, touch or overlap only slightly, and that functional can close a real gap.", "Spin–orbit coupling takes the ground state's density of states at the Fermi level from 0.09 to 0.12 per eV per atom."]}, "run_times": {"this_property": ["HSE06 single point with band energies, 4 runs (12 atoms, 4×4×4 k-mesh, spin-polarised): from 12 min (bands at 3 k-points) to 28 min (bands at 17 k-points) on 16 vCPUs (Intel Xeon), summing to 75 min.", "HSE06 single point with band energies (12 atoms, 4×4×4 k-mesh, bands at 3 k-points, spin-polarised): 3.5 min on 32 vCPUs (AMD EPYC).", "PBEsol+U single point, 6 runs (12 atoms, 12 k-points, spin-polarised): 17 to 42 s each on 4 vCPUs (Intel Xeon), summing to 2.6 min.", "PBEsol+U search for the lowest filling of the orbitals (12 atoms, 12 k-points, spin-polarised, light settings): 3.8 min on 4 vCPUs (Intel Xeon).", "Together these used 22 vCPU-hours."]}}